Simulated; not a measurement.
{"what": "Modifying a surface, as before an etch: added HF, on a rearranged form of amorphous Al₂O₃ with F", "coverage": "2 HF molecules in the cell, which is 1.8 per nm²", "series": "The coverage changes, through 1, 2, 4, 6 and 8 in the cell.", "method": "Plane-wave PAW DFT in our DFT code, with a smooth cutoff centred on 570 eV, a Γ-centred 2×2 mesh, a dipole correction, and Gaussian smearing of 0.02 eV, extrapolated to zero. Slabs and gases were relaxed in r²SCAN+rVV10. RPBE, rev-vdW-DF2 and HSE06 are single points on the r²SCAN+rVV10 structures and lattice, and of those only rev-vdW-DF2 has dispersion. The cell keeps the untreated lattice, so a modified layer can be strained. Energies have no zero-point, thermal or spin–orbit terms, and none is a barrier. Each slab's energy had a search for lower electronic states, spin-polarised ones included (a lighter one in HSE06). Each gas is the lowest of a few shapes, in each functional's own lowest spin, which needn't be the measured ground state.", "starting_surface": "Al₃₆F₈H₆O₅₃, over 110.9 Å². The slab was cut from a glass that the learned potential PET-MAD-S 1.6 quenched from the melt, and that r²SCAN+rVV10 relaxed to zero stress. Its lower part is held, and carries three split water molecules. That potential placed the water, and annealed the slab, and r²SCAN+rVV10 then chose among several forms. The top's F atoms took the places of the hydroxyls from four split water molecules. This is one patch of 1.1 nm² of one glass, whose sites differ from each other and from other patches'. All that, and any count in its name, describes the surface as it was first made. A further search with nothing added, on learned potentials and then in DFT, found a rearranged form, which is the start here. Its energy against the first, in eV a cell, is -1.16 in r²SCAN+rVV10, -1.45 in RPBE and -1.20 in rev-vdW-DF2. Back bonds broken: 5 Al–O and 3 Al–F. New ones: 3 Al–F and 3 Al–O. Some F has gone into the slab, down to 3.7 Å under the first form's top cation. Atoms other than H, N, O, S and halogens that lie over 1.2 Å from the first places that they best match: 1 Al (up to 1.8 Å; 1 lifted, by up to 1.6). A real surface needn't have this form.", "search": "Basin hopping with short anneals, on the learned potentials PET-MAD-XS and PET-MAD-S (1.6), which have no spin, tried 4,193 structures, with the added atoms on the surface, in its bonds and beneath it. From the lowest, 200 more were tried on another learned potential. The lowest from a search that began on the surface as it was first made was a start and a candidate too. The surface's own atoms could move, but none was added or lost. A structure didn't count if a molecule had come off (but for a hydride that hydrogen bonds hold), if two like added atoms had bonded, if one lay among the held atoms, or if it stood over 6 Å above the starting top. DFT calculated 19 of them and relaxed 6, with PET-MAD-S choosing the optimiser's steps. The lowest in this cell needn't be the real surface's form, nor one that it can reach.", "known_errors": "This surface's values haven't been checked against measurements. On elemental metals, r²SCAN+rVV10 overbound 14 measured adatoms by a mean 12% of their bonds (0.41 eV), and RPBE erred by 5%. Against nine measured enthalpies of reactions among main-group gases, the bare electronic energies were off by a mean 2% (0.16 eV) in r²SCAN+rVV10, 8% in RPBE, 5% in rev-vdW-DF2 and 2% in HSE06. Against four of tungsten's fluorides, which also lack spin–orbit coupling, r²SCAN+rVV10 overbound by a mean 7% (0.9 eV). Removal energies haven't been checked against measurements, and aren't etch rates. They can jump by several eV between coverages, with how well the hole heals. Of about 1,600 whose remaining atoms another calculation also reached, a fifth were over 10% lower with the rest in its lowest known form. RPBE's removal energies can be far below the others'. In one test each on Si, TiN and HfO₂, relaxing the slabs in RPBE at its own volume raised them by 1, 5 and 19% (up to 0.65 eV), which closed under a fifth of that difference. A second search, twice as hard and from another seed, ended over 0.05 eV a cell above or below the first in 3 of 78 plain overlayers, and in 33 of 76 rebuilt layers. Those 33 differed by a median 3% of the mean reaction energy (0.04 eV), and four by over 10%. On the same structures and one k-point, VASP differed from our DFT code by a mean 0.7% in both 173 reaction energies (0.01 eV) and 100 removal energies (0.03 eV). Lower structures can still have been missed. A rebuilt layer's shift of levels depends on the structure that its search ended in, which all the methods share. In 76 such layers a second search moved it by a mean 22% (0.24 eV) in r²SCAN+rVV10, and by up to 2 eV, with a change of sign. It moved 78 plain overlayers' shifts by a mean 4%, and seven of those by 0.05 to 0.5 eV.", "lowest_structure_in_r²SCAN+rVV10": "Back bonds broken in the cell: 2. Added atoms that lie beneath a neighbour, other than H on N, O or a halogen: 1. Still whole: 0 of the 2 HF. Formed, and still on the surface: 1 H₂O (1 bonded to an atom of the surface).", "reaction_energies_eV (negative is downhill)": [{"reaction": "HF(g) → HF(surface, split or whole)", "mean_from_the_starting_surface": {"r²SCAN+rVV10": -1.62, "RPBE": -1.06, "rev-vdW-DF2": -1.42, "HSE06": -1.35}, "methods_on_its_sign": "they agree", "mean_from_1_to_2_in_the_cell": {"r²SCAN+rVV10": -1.52, "RPBE": -0.86, "rev-vdW-DF2": -1.32, "HSE06": -1.14}}], "taking_off_an_atom": {"about": "The energy to take one atom of the surface into the gas, alone or with ligands from within 5 Å. PET-MAD-S ranked up to 12 unlike atoms that have enough within that reach, mostly with only their own and the nearest others, and DFT relaxed what the easiest of those left behind. That had no further search, so each value is an upper bound on its reaction's energy in this cell. A lone atom was taken from a modified site. Bonds and moves are net changes, since a like atom can drop into the hole. Only these products were tried.", "from_this_surface": [{"leaves_as": "AlF₃(g)", "its_unpaired_electrons_in_r²SCAN+rVV10": 0, "energy_eV": {"r²SCAN+rVV10": 3.27, "RPBE": 1.97, "rev-vdW-DF2": 2.83, "HSE06": 2.62}, "methods_on_the_sign": "they agree", "bonds_cut": {"Al–O": 2, "Al–F": 2}, "net_bonds_gained_by_the_rest": {"Al–O": 1}, "its_ligands": "It had 2 of its 3 ligands, and took 1 from other atoms.", "atoms_tried": 8, "largest_move_of_the_rest_Å": 3.44}, {"leaves_as": "H₂O(g)", "its_unpaired_electrons_in_r²SCAN+rVV10": 0, "energy_eV": {"r²SCAN+rVV10": 1.71, "RPBE": 0.95, "rev-vdW-DF2": 1.53, "HSE06": 1.38}, "methods_on_the_sign": "they agree", "bonds_cut": {"Al–O": 1}, "its_ligands": "It had 2 of its 2 ligands already.", "atoms_tried": 4, "largest_move_of_the_rest_Å": 0.17}]}, "the_modified_layer": {"about": "All in r²SCAN+rVV10, as means over each group. For the surface's own atoms, two numbers are the values before and after the modification. Bonds are judged by distance. A back bond joins two of the starting surface's atoms, other than H and terminal groups, and counts as broken once it's 25% longer or another atom has gone into it. ICOHP (more negative for a stronger covalent bond, and not a bond energy) and the bond order ICOBI come from our DFT code's own, still provisional projection, and compare only between bonds of the same elements. Bader's charges are left out where their basins are in doubt. Löwdin's depend on the projection, and show only trends.", "added_atoms": [{"atoms": "1 F, bonded to 2 Al, with at least one of those over 0.6 Å above it", "height_over_those_Å": -0.05, "Bader_charge_e": -0.92, "Löwdin_charge_e": -0.47, "F–Al": {"length_Å": 1.867, "range_Å": [1.75, 1.98], "ICOHP_eV": -4.86, "ICOBI": 0.36}}, {"atoms": "1 F, bonded to 1 Al", "height_over_those_Å": 1.12, "Bader_charge_e": -0.88, "Löwdin_charge_e": -0.53, "F–Al": {"length_Å": 1.658, "ICOHP_eV": -7.5, "ICOBI": 0.61}}, {"atoms": "2 H, bonded to 1 O", "height_over_those_Å": 0.5, "Bader_charge_e": 0.66, "Löwdin_charge_e": 0.44, "H–O": {"length_Å": 0.975, "ICOHP_eV": -9.23, "ICOBI": 0.74}}], "lowest_and_highest_added_atom_over_the_starting_top_Å": [-2.75, 0.38], "mean_distance_to_the_nearest_like_added_atom_Å": {"F": 4.8, "H": 1.62}, "the_surface's_atoms": [{"atoms": "3 Al, bonded to 1 F of the added atoms", "rise_Å": 0.27, "Bader_charge_e": [2.59, 2.61], "change_of_Löwdin_charge_e": 0.02, "back_bonds_an_atom": {"before": 3.7, "kept": 3.0, "broken": 0.7}, "kept_back_bonds": {"to": "F, O", "length_Å": [1.815, 1.823], "ICOHP_eV": [-5.55, -5.5], "ICOBI": [0.496, 0.476]}}, {"atoms": "1 O, bonded to 2 H of the added atoms", "rise_Å": 0.71, "Bader_charge_e": [-1.71, -1.32], "change_of_Löwdin_charge_e": 0.23, "back_bonds_an_atom": {"before": 3.0, "kept": 1.0, "broken": 2.0}, "kept_back_bonds": {"to": "Al", "length_Å": [1.83, 1.938], "ICOHP_eV": [-6.12, -4.67], "ICOBI": [0.554, 0.382]}}], "broken_back_bonds_in_the_cell": 2}, "levels_eV": {"about": "The edges are the highest filled and lowest empty levels on the mesh, from the vacuum over the top face. The whole slab's are often states of its untreated back, so the upper half's take only levels with a third or more of their weight above about the starting slab's middle, and can jump by 1 eV or more as a level crosses that share. They are a thin slab's, which may be surface states, and aren't the bulk's ionisation energy or electron affinity.", "edges": {"r²SCAN+rVV10": {"before": {"whole_slab": [-8.77, -4.01], "upper_half": [-8.82, -3.23]}, "after": {"whole_slab": [-8.42, -3.66], "upper_half": [-8.51, -2.99]}}, "HSE06": {"before": {"whole_slab": [-9.63, -3.83], "upper_half": [-9.7, -3.15]}, "after": {"whole_slab": [-9.28, -3.49], "upper_half": [-9.38, -2.82]}}}, "rise_of_the_vacuum_level_over_the_held_atoms'_potential": {"r²SCAN+rVV10": -0.35, "RPBE": -0.33, "rev-vdW-DF2": -0.34, "HSE06": -0.34}}, "other_structures": {"others_that_r²SCAN+rVV10_relaxed_to_within_0.01_to_0.2_eV_a_cell": 0, "some_with_other_sites_or_bonds (which needn't be the next lowest)": [{"r²SCAN+rVV10_energy_above_this_one_eV_a_cell": 0.39, "added_atoms": "1 F bonded to 1 Al; 1 F bonded to 1 Al and 1 H; 1 H bonded to 1 F; 1 H bonded to 1 O. Broken bonds of the surface's own: 1."}, {"r²SCAN+rVV10_energy_above_this_one_eV_a_cell": 0.85, "added_atoms": "2 H bonded to 1 O; 1 F bonded to 1 Al; 1 F bonded to 3 Al. Broken bonds of the surface's own: 0. New ones: 1."}]}, "structure": {"about": "Relaxed in r²SCAN+rVV10, in Cartesian Å, and without its 52 deepest atoms.", "cell": [[10.363, 0.0, 0.0], [-0.074, 10.699, 0.0], [0.0, 0.0, 31.0]], "added": ["F 7.63 4.05 13.77", "H 0.67 1.45 12.39", "H 1.82 0.41 11.91", "F 9.20 0.77 10.64"], "others": ["F 4.80 3.00 13.19", "F 9.80 2.25 13.10", "F 8.28 10.18 12.82", "Al 8.44 3.12 12.66", "O 7.20 1.98 12.00", "F 8.86 6.74 11.83", "Al 5.67 2.93 11.80", "O 1.24 1.14 11.65", "Al 7.76 0.35 11.56", "O 8.71 4.22 11.34", "O 6.04 4.60 11.17", "F 1.10 7.96 11.16", "O 3.52 9.78 11.12", "Al 7.60 5.61 11.08", "O 3.46 6.66 10.88", "O 6.44 10.01 10.77", "O 6.45 7.03 10.76", "O 4.84 1.75 10.70", "O 3.22 3.98 10.68", "Al 2.79 8.31 10.64", "O 0.56 5.49 10.54", "Al 4.82 10.69 10.41", "Al 9.94 7.01 10.40", "Al 5.06 5.92 10.40", "Al 2.28 5.35 10.32", "F 0.35 2.93 10.11", "O 8.79 8.57 9.99", "Al 7.01 8.49 9.92", "Al 0.59 1.18 9.82", "Al 9.66 4.31 9.80", "Al 3.54 2.56 9.79", "O 0.92 10.15 9.56", "O 8.61 5.90 9.50", "O 2.35 1.43 9.24", "F 8.25 3.17 9.09", "Al 10.03 9.17 8.90", "O 2.75 8.51 8.87", "O 0.26 7.44 8.68", "O 5.20 5.80 8.66", "O 4.44 10.55 8.64", "Al 2.57 10.39 8.64", "O 2.46 5.63 8.56", "O 7.22 0.48 8.46", "F 4.36 3.28 8.44", "O 9.92 1.31 8.25", "O 6.34 8.42 8.22", "Al 1.94 7.22 8.03", "Al 8.22 1.78 8.01", "O 10.10 4.60 7.94", "Al 5.96 10.19 7.72", "Al 8.89 5.93 7.69"]}, "run_times": ["r²SCAN+rVV10 relaxation of the starting surface in our DFT code, with other functionals' single points, 2 runs (103 atoms): 857 to 1,030 s each on 16 vCPUs (Intel Xeon).", "r²SCAN+rVV10 relaxations of a gas in our DFT code, with other functionals' single points, 3 runs (2 to 4 atoms): 85 to 1,851 s each on 8 vCPUs (AMD EPYC).", "relaxations with the treatment undone, on the learned potential PET-MAD-S (1.6): 36 s on 16 vCPUs (Intel Xeon 6975P-C).", "HSE06 single points in our DFT code, from r²SCAN+rVV10's states, 2 runs (103 to 107 atoms): 417 to 2,133 s each on 32 vCPUs (AMD EPYC 9755, Intel Xeon).", "basin hopping on the learned potentials PET-MAD-XS and PET-MAD-S (1.6), 3 runs (107 atoms): 1,210 to 1,682 s each on 16 vCPUs (AMD EPYC, Intel Xeon).", "random changes to structures, with no calculation: 7 s on 4 vCPUs (AMD EPYC).", "relaxations with a learned potential, and not DFT (107 atoms): 42 s on one shared H100.", "r²SCAN+rVV10 relaxations of a coverage's candidates in our DFT code, with other functionals' single points (107 atoms): 1,684 s on 16 vCPUs (Intel Xeon).", "r²SCAN+rVV10 relaxations of the surfaces that products leave behind, in our DFT code, with other functionals' single points (103 atoms): 710 s on 16 vCPUs (AMD EPYC)."]}